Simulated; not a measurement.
{"subject": "Segregation of P in place of Sc to the Σ3 (112)[1-10] symmetric tilt boundary of Al3Sc (L12)", "series": ["Guests in place of Sc at the Σ3 (112)[1-10] symmetric tilt boundary of Al3Sc (L12), in which the guest changes", "P in place of Sc at the grain boundaries of Al3Sc (L12), in which the boundary changes"], "method": "Plane-wave PAW r²SCAN, at a cutoff of 330 eV, with no spin–orbit coupling, zero-point energy or entropy. The periodic cell has 240 sites and one guest for every 1.64 nm² of the boundary, 13.6 Å from its images. Its size is fixed, and its second boundary, whose atoms are held, is 12.8 Å away. The learned potential PET-MAD proposed forms at the boundary from 45 starts. r²SCAN relaxed 6 of those forms, mostly the likeliest to be lowest. The perfect crystal, in a cell of 108 sites, was searched likewise. Throughout, the perfect crystal included, the guest replaces one Sc atom. It may prefer another sort of site, which isn't compared here. A guest beside a vacancy wasn't tried, and a large one may lie lower there. Relaxations ran to 0.015 eV/Å, looser than the program's default, on 2 k-points with a Gaussian smearing of 0.25 eV. Each energy is a single point on 15 k-points, at a smearing of 0.15 eV, with a search for lower electronic states, extrapolated to no smearing. In those the program solves a few k-points and interpolates to the rest, which isn't its default, and the search's trials take a coarser mesh. The other cells' meshes are about as dense. The other methods are such single points on r²SCAN's lowest structures, scaled to their own volume of Al3Sc: PBEsol (300 eV, lengths × 0.9961) and RPBE (300 eV, lengths × 1.0128). Neighbours are an element's atoms up to 1.25 times as far as its nearest. A Bader charge is left out where the program warned that the basins are ill-defined. A segregation energy is a form's energy less that of the guest's lowest form in the perfect crystal, so a negative one means that the boundary binds it. Whether the guest would dissolve or precipitate isn't tested.", "known_errors": "In our tests on 6 cases in conducting compounds, twice the area moved the lowest segregation energy by 0.03 eV on average (3% of the mean size, and at most 0.05 eV), and the change in the work of separation by 0.02 eV on average (2% of the mean size, and at most 0.03 eV). Harder searches on other potentials found a form over 0.05 eV lower, in the bulk or at the boundary, in 1 of 20 random cases, and on the faces in 1 of 20. The wider cells were of NiAl, RuAl and TiN, the searches were in those, ZrN and TaN, and neither had a silicide or an antisite.", "lab_check": "Too few measurements could be compared to pass or fail our segregation energies in conducting compounds. Against the only one, a loosely measured free energy in NiAl, r²SCAN bound the guest too strongly, by 438% of the measured size.", "clean_boundary": {"method": "r²SCAN", "crystal": "L12", "sigma": 3, "disorientation_deg": 60.0, "energy_J_m2": 0.94, "excess_volume_A": 0.29, "roomiest_hole_radius_A": 2.17, "roomiest_hole_radius_in_the_bulk_A": 2.04, "repeat_in_coincidence_cells": 2, "found_by": "A search of 9,263 trials on interatomic potentials, ranked by the learned PET-MAD, varied the grains' slide, the boundary's number of atoms and its repeat, at the crystal's composition. r²SCAN relaxed the lowest candidates, and this is the lowest of those that ended soundly, or the simplest that ties with it. Another form lies within 3% of its energy."}, "in_the_perfect_crystal": [{"form": "in place of Sc", "r²SCAN": {"site_without_the_guest": {"neighbours": "12 Al at a mean 2.89 Å", "Voronoi_volume_A3": 17.1}, "guest_off_that_site_A": 1.06, "guest_to_neighbours_A": {"Al": [2.38, 2.38, 2.38, 2.38], "Sc": [2.99]}, "guest_Voronoi_volume_A3": 16.3, "largest_move_of_the_host_A": 0.13, "guest_Bader_charge_e": -2.54}}], "at_the_boundary": [{"form": "in place of Sc, 1.2 Å from the plane (the roomiest site)", "such_places_per_nm2": 1.22, "r²SCAN": {"site_without_the_guest": {"neighbours": "11 Al at a mean 3.10 Å and 3 Sc at a mean 3.22 Å", "Voronoi_volume_A3": 19.8}, "guest_off_that_site_A": 1.1, "guest_to_neighbours_A": {"Sc": [2.72, 2.75, 2.76], "Al": [2.74, 2.75, 2.81, 2.81, 2.94, 2.94]}, "guest_Voronoi_volume_A3": 18.4, "largest_move_of_the_host_A": 0.23, "guest_Bader_charge_e": -1.71, "segregation_energy_eV": -2.06}}, {"form": "in place of Sc, 0.5 Å from the plane", "such_places_per_nm2": 2.44, "r²SCAN": {"site_without_the_guest": {"neighbours": "11 Al at a mean 3.00 Å and 1 Sc at a mean 3.05 Å", "Voronoi_volume_A3": 19.2}, "guest_off_that_site_A": 1.35, "guest_to_neighbours_A": {"Al": [2.58, 2.63, 2.64, 2.67, 2.84, 2.91, 3.18], "Sc": [2.74, 2.78]}, "guest_Voronoi_volume_A3": 18.1, "largest_move_of_the_host_A": 0.28, "guest_Bader_charge_e": -1.99, "segregation_energy_eV": -1.89}}, {"form": "off its site, 1.0 Å from the plane, with one Sc site (the tightest) left empty 1.9 Å away", "such_places_per_nm2": 2.44, "r²SCAN": {"site_without_the_guest": {"neighbours": "11 Al at a mean 2.84 Å", "Voronoi_volume_A3": 16.8}, "guest_off_that_site_A": 1.94, "guest_to_neighbours_A": {"Al": [2.36, 2.43, 2.45, 2.52], "Sc": [2.44, 2.86]}, "guest_Voronoi_volume_A3": 16.7, "largest_move_of_the_host_A": 0.43, "segregation_energy_eV": -1.05}}, {"form": "off its site, 1.6 Å from the plane, with one Sc site left empty 2.0 Å away", "such_places_per_nm2": 1.22, "r²SCAN": {"site_without_the_guest": {"neighbours": "12 Al at a mean 2.88 Å", "Voronoi_volume_A3": 16.8}, "guest_off_that_site_A": 2.02, "guest_to_neighbours_A": {"Al": [2.31, 2.52, 2.52, 2.55, 2.55], "Sc": [2.84, 2.84]}, "guest_Voronoi_volume_A3": 16.7, "largest_move_of_the_host_A": 1.37, "segregation_energy_eV": -0.98}}, {"form": "in place of Sc, 2.0 Å from the plane", "such_places_per_nm2": 1.22, "r²SCAN": {"site_without_the_guest": {"neighbours": "11 Al at a mean 2.86 Å and 6 Sc at a mean 4.03 Å", "Voronoi_volume_A3": 17.3}, "guest_off_that_site_A": 1.39, "guest_to_neighbours_A": {"Al": [2.34, 2.35, 2.61, 2.65, 2.69], "Sc": [2.57, 2.93]}, "guest_Voronoi_volume_A3": 16.9, "largest_move_of_the_host_A": 0.29, "guest_Bader_charge_e": -2.49, "segregation_energy_eV": -0.68}}, {"form": "in place of Sc, 2.1 Å from the plane", "such_places_per_nm2": 1.22, "r²SCAN": {"site_without_the_guest": {"neighbours": "12 Al at a mean 2.91 Å", "Voronoi_volume_A3": 17.4}, "guest_off_that_site_A": 1.34, "guest_to_neighbours_A": {"Al": [2.41, 2.42, 2.42, 2.42, 2.67], "Sc": [2.74]}, "guest_Voronoi_volume_A3": 16.6, "largest_move_of_the_host_A": 0.38, "guest_Bader_charge_e": -2.54, "segregation_energy_eV": -0.5}}], "lowest_form": {"segregation_energy_eV": {"r²SCAN": -2.06, "PBEsol": -1.98, "RPBE": -1.7}, "agreement": "The methods agree on the sign. In r²SCAN, PBEsol and RPBE the boundary binds the guest. They span 0.36 eV, or 17% of the largest."}, "cohesion": {"method": "The cell is parted at the weakest cut that was found for the clean boundary (others may be as weak) by 13 Å of vacuum, with a dipole correction, and relaxed. The change in the work of separation is the guest's energy on the faces less that in its lowest form at the boundary (Rice and Wang's measure), so a positive one strengthens it and a negative one embrittles it. This is ideal brittle parting, with no plasticity, and it matters only as far as the guest gathers there. r²SCAN relaxed 1 of the potential's forms on the faces.", "lab_check": "Too few measurements could be compared to pass or fail our changes to cohesion in conducting compounds. r²SCAN had the right sign for 0 of 2 guests that mechanical tests find to strengthen NiAl's boundaries, or for 2 of 2 with the guest left where the cut finds it. No other compound was checked.", "doubts": ["Some of these results are doubtful; see the notes after them."], "with_the_guest_in_its_lowest_form_on_or_just_under_either_face": {"form": "in place of Sc, 0.8 Å beneath the outermost plane of a face that ends in Al, though open to the vacuum", "r²SCAN": {"site_without_the_guest": {"neighbours": "8 Al at a mean 3.11 Å and 3 Sc at a mean 3.15 Å"}, "guest_off_that_site_A": 0.99, "guest_to_neighbours_A": {"Al": [2.38, 2.42, 2.46], "Sc": [2.81, 2.81, 2.84]}, "largest_move_of_the_host_A": 1.33, "change_in_work_function_eV": 0.01, "segregation_energy_eV": -3.43}, "change_in_work_of_separation_eV_per_guest": {"r²SCAN": -1.38, "PBEsol": -1.22, "RPBE": -1.22}, "at_this_coverage": {"r²SCAN": {"J_m2": -0.14, "percent_of_the_clean_work": -5.6}}, "agreement": "The methods agree on the sign. In r²SCAN, PBEsol and RPBE it lowers the work of separation of the boundary. They span 0.16 eV, or 12% of the largest."}, "with_the_guest_left_where_that_cut_finds_it": "the same form", "notes_on_the_results": {"doubts": ["In r²SCAN, on the faces, the cell without the guest is magnetic, which may be an artefact."]}}, "structure": {"about": "The lowest form at the boundary, relaxed in r²SCAN, in Å, from the guest outwards. The boundary is normal to z.", "cell": [[11.559, 7.078, 0.0], [-11.559, 7.078, 0.0], [0.0, 0.0, 25.61]], "atoms": "P 0.00 0.00 0.00; Sc 0.00 -2.21 1.58; Al 1.44 0.15 2.33; Al -1.45 0.15 2.33; Sc 2.73 0.19 -0.34; Sc -2.73 0.19 -0.34; Al 1.40 -2.28 -0.86; Al -1.40 -2.28 -0.86; Al 1.39 2.51 0.64; Al -1.40 2.51 0.64; Al 1.50 2.34 -2.10; Al -1.50 2.34 -2.09; Al 1.45 -0.01 -3.57; Al -1.45 -0.01 -3.57; Al 2.88 -2.19 1.51; Al -2.89 -2.19 1.51; Al 0.00 -2.38 -3.14; Al 0.00 2.50 3.15; Sc 0.00 0.13 4.80; Al 1.44 -2.23 4.02; Al -1.45 -2.24 4.02; Al 4.31 0.19 2.25; Al -1.39 -4.63 0.59; Al 1.39 -4.63 0.59; Al -4.32 0.19 2.25; Al 4.35 -2.16 -0.88; Al -4.35 -2.16 -0.87; Sc 2.87 -2.44 -3.19; Sc -2.87 -2.44 -3.19; Sc 2.88 2.50 3.15; Sc -2.88 2.51 3.15; Al 4.34 2.52 0.64; Al -4.34 2.52 0.64; Al 1.49 4.79 -0.81; Al -1.50 4.79 -0.81; Sc 0.00 4.87 1.56; Sc 0.00 2.28 -4.63; Al 4.30 2.29 -2.10; Al -4.30 2.29 -2.10; Al 1.57 -4.76 -2.12; Al -1.57 -4.76 -2.12; Al 0.00 -4.59 3.12; Al -4.33 -0.04 -3.54; Al 4.33 -0.05 -3.54; Al 2.89 0.14 4.80; Al -2.89 0.14 4.80; Al 0.00 4.71 -3.07; Al 5.69 0.29 -0.38; Al -5.70 0.29 -0.38; Al 2.88 2.24 -4.62; Al -2.89 2.24 -4.62; Al 2.90 4.91 1.52; Al -2.91 4.91 1.52; Sc 2.88 -4.57 3.13; Sc -2.89 -4.57 3.13; Al 1.44 -2.47 -5.56; Al -1.44 -2.47 -5.56; Al 0.00 -0.09 -6.27; Al 4.32 -2.21 4.00; Al -4.33 -2.21 4.00; Sc 2.90 4.66 -3.18; Sc -2.90 4.66 -3.18; Sc 5.77 -2.16 1.55; Sc -5.77 -2.16 1.55; Al 1.44 2.51 5.66; Al -1.44 2.51 5.66; Al 1.44 4.86 4.01; Al -1.45 4.86 4.01; Sc 0.00 -4.82 -4.63; Sc -2.89 -0.10 -6.26; Sc 2.89 -0.10 -6.26; Al 0.00 -2.23 6.54; Al 5.76 -2.45 -3.13; Al -5.77 -2.45 -3.13; Sc 0.00 -6.93 -1.09; Al 5.77 2.51 3.13; Al -5.78 2.51 3.13; Al -2.91 -4.84 -4.64; Al 2.91 -4.84 -4.65; Al 1.43 4.61 -5.54; Al -1.44 4.61 -5.54; Al -1.45 -4.58 5.65; Al 1.44 -4.58 5.65; Al 1.43 0.15 7.27; Al -1.44 0.14 7.27; Al 4.33 -2.49 -5.56; Al -4.33 -2.49 -5.56; Sc 5.78 0.16 4.78; Sc 2.89 -2.22 6.56; Sc -2.90 -2.22 6.56; Sc -5.78 0.16 4.78; Al 7.15 -2.24 -0.87; Al 4.33 2.52 5.65; Al 7.20 0.20 2.25; Al -4.33 2.52 5.64; Al -7.15 -2.24 -0.87; Al -7.21 0.20 2.25; Al 7.16 2.54 0.62; Al -7.16 2.55 0.62; Al -1.44 2.26 -7.15; Al 1.44 2.26 -7.15; Sc 5.76 2.24 -4.67; Sc -5.76 2.24 -4.67; Al 7.19 2.30 -2.11; Al -7.19 2.30 -2.10; Al -7.19 -0.03 -3.52; Al 7.19 -0.03 -3.53; Al 0.00 4.85 6.53; Sc 0.00 -6.94 4.75; Sc 0.00 -2.45 -8.05; Al 4.33 0.17 7.26; Al -4.34 0.17 7.26; Al 5.77 -0.11 -6.27; Al -5.78 -0.11 -6.27; Al 7.22 -2.22 4.01; Al -7.23 -2.22 4.01; Sc 0.00 2.49 8.19; Sc 8.56 0.19 -0.37; Sc -8.56 0.19 -0.36; Sc 2.89 4.86 6.55; Sc -2.90 4.86 6.55; Al 4.32 2.25 -7.16; Al -4.33 2.25 -7.16; Al -1.44 -4.82 -7.16; Al 1.44 -4.82 -7.16; Al 2.88 -2.45 -8.04; Al -2.88 -2.45 -8.04; Al -1.44 -0.08 -8.80; Al 1.44 -0.08 -8.80; Al 5.78 -2.20 6.53; Al -5.78 -2.20 6.53; Al 2.90 2.51 8.17; Al -2.91 2.51 8.17; Sc 0.00 4.63 -8.04; Al 0.00 6.99 -6.28; Sc 0.00 -4.59 8.19; Al 7.22 -2.49 -5.55; Al -7.23 -2.49 -5.55; Al 7.23 2.52 5.64; Al -7.23 2.52 5.64; Al 1.49 -2.31 9.16; Al -1.50 -2.31 9.16; Al 2.88 4.63 -8.03; Al -2.88 4.63 -8.04; Al 0.00 0.04 9.73; Al 2.90 -4.57 8.17; Al -2.91 -4.57 8.17; Al 4.33 -0.09 -8.79; Al -4.33 -0.09 -8.79; Al 8.67 0.14 4.76; Al -8.68 0.14 4.76; Al 0.00 2.28 -9.67; Sc 2.88 0.11 9.63; Sc -2.89 0.11 9.63; Sc 5.78 -2.47 -8.03; Sc -5.78 -2.47 -8.02; Al 7.23 0.17 7.25; Al -7.23 0.17 7.25; Sc 5.78 2.52 8.12; Sc -5.78 2.52 8.12; Sc -2.88 2.26 -9.66; Sc 2.88 2.26 -9.66; Al 10.13 0.18 2.17; Al -10.13 0.18 2.17; Al 7.22 2.25 -7.16; Al -7.23 2.25 -7.16; Al 1.49 4.77 9.16; Al -1.50 4.77 9.16; Al 4.36 -2.28 9.27; Al -4.36 -2.28 9.27; Sc 8.66 -0.10 -6.26; Sc -8.66 -0.10 -6.26; Al 10.06 -0.01 -3.65; Al -10.06 -0.01 -3.65; Al 0.00 -4.80 -9.67; Al 1.42 -2.48 -10.61; Al -1.43 -2.48 -10.61; Al 1.56 2.43 10.70; Al -1.56 2.43 10.70; Sc -2.89 -4.82 -9.67; Sc 2.88 -4.82 -9.67; Sc 0.00 -0.08 -11.25; Al 5.78 0.14 9.67; Al -5.78 0.14 9.67; Al -7.22 -0.09 -8.79; Al 7.22 -0.09 -8.79; Al 5.78 2.26 -9.67; Al -5.78 2.26 -9.67; Al -2.90 -0.13 -11.28; Al 2.90 -0.13 -11.28; Al 1.42 4.60 -10.61; Al -1.42 4.60 -10.61; Al -4.34 -2.50 -10.55; Al 4.33 -2.50 -10.55; Al 1.56 -4.65 10.70; Al -1.56 -4.65 10.70; Al 4.35 2.48 10.70; Al -4.35 2.48 10.70; Al 7.20 -2.28 9.27; Al -7.20 -2.28 9.27; Sc 0.00 -2.45 11.71; Al 0.00 -7.04 9.73; Al 1.48 0.00 12.00; Al -1.49 0.00 12.00; Al 10.12 0.15 7.26; Al -10.13 0.15 7.26; Al 1.39 2.33 -12.20; Al -1.39 2.33 -12.20; Sc 0.00 4.63 11.71; Sc 5.78 -0.14 -11.24; Sc -5.78 -0.14 -11.24; Al 4.39 -0.08 11.94; Al -4.39 -0.08 11.94; Sc 8.67 0.11 9.63; Sc -8.68 0.11 9.63; Al 7.22 -2.50 -10.55; Al -7.22 -2.50 -10.55; Sc 2.95 -2.48 12.45; Sc -2.96 -2.48 12.45; Al 4.37 2.25 -12.16; Al -4.38 2.25 -12.16; Al 7.21 2.48 10.70; Al -7.21 2.48 10.70; Al 1.39 -4.75 -12.20; Al -1.39 -4.75 -12.20; Sc 0.00 6.99 -11.25; Al 10.11 -0.08 -8.80; Al -10.11 -0.08 -8.80; Sc 2.95 4.59 12.45; Sc -2.96 4.59 12.45; Al 7.16 -0.08 11.94; Al -7.17 -0.08 11.94; Al 5.78 -2.58 12.45; Al -5.78 -2.58 12.45; Al 8.66 -0.13 -11.28; Al -8.66 -0.13 -11.28; Al 7.18 2.25 -12.16; Al -7.19 2.25 -12.16; Al 10.07 0.00 12.00; Al -10.08 0.00 12.00"}, "run_times": ["relaxations with the learned potential PET-MAD, which propose the guest's sites, 3 runs (108 to 240 atoms): 86 to 551 s each on 16 vCPUs (AMD EPYC).", "r²SCAN relaxation, 11 runs (108 to 240 atoms): 29 to 230 s each on 8 vCPUs (AMD EPYC, Intel Xeon).", "r²SCAN single point, with a search for lower electronic states, in the DFT code, 2 runs (108 atoms): 178 to 216 s each on 8 vCPUs (AMD EPYC).", "PBEsol stresses of the perfect crystal, for its lattice, in the DFT code (4 atoms): 5 s on 16 vCPUs (AMD EPYC).", "PBEsol single point, with a search for lower electronic states, in the DFT code, 2 runs (108 atoms): 68 to 84 s each on 8 vCPUs (AMD EPYC).", "RPBE stresses of the perfect crystal, for its lattice, in the DFT code (4 atoms): 5 s on 16 vCPUs (AMD EPYC).", "RPBE single point, with a search for lower electronic states, in the DFT code, 2 runs (108 atoms): 93 to 97 s each on 8 vCPUs (AMD EPYC).", "r²SCAN single point, with a search for lower electronic states, in the DFT code (240 atoms): 43 s on one H100.", "r²SCAN single point, with a search for lower electronic states, in the DFT code, 6 runs (240 atoms): 713 to 1,278 s each on 16 vCPUs (AMD EPYC, Intel Xeon).", "PBEsol single point, with a search for lower electronic states, in the DFT code, 2 runs (240 atoms): 21 to 32 s each on one H200.", "PBEsol single point, with a search for lower electronic states, in the DFT code, 2 runs (240 atoms): 26 to 31 s each on one H100.", "RPBE single point, with a search for lower electronic states, in the DFT code, 3 runs (240 atoms): 22 to 37 s each on one H200.", "RPBE single point, with a search for lower electronic states, in the DFT code (240 atoms): 26 s on one H100.", "r²SCAN relaxation, in which at least one calculation stopped for want of memory, 3 runs: 421 to 1,000 s each on 8 vCPUs (AMD EPYC).", "r²SCAN relaxation, 3 runs (240 atoms): 18 to 28 s each on one H200.", "r²SCAN single point, with a search for lower electronic states, in the DFT code, 2 runs (240 atoms): 60 to 100 s each on one H200."]}